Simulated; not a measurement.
{"formula": "Pd15Zn4Sb", "space_group": "P4/mmm", "property": "Mössbauer parameters", "of": {"nucleus": "121Sb"}, "method": {"name": "r²SCAN", "program": "dft", "known_error": "In our tests its isomer shifts missed 16 measured ones by 0.5 mm/s on average, and its quadrupole couplings missed 83 measured ones of various elements, three of them Sb's, by 10% in the median."}, "notes": ["The parameters are for atoms at rest. Velocities are for the γ ray of 37.13 keV. The coupling is eQVzz, for the ground level's tabulated quadrupole moment Q of −543 mb (Stone, IAEA, INDC(NDS)-0833, 2021).", "The isomer shift is against InSb, from the density at the nucleus by a straight line that is fitted to the measured shifts of 16 sites. In our tests that line put InSb itself at +0.47 mm/s, and not at zero. How well it ranks similar crystals hasn't been tested.", "Spin–orbit coupling is left out, which can move the gradients at and beside Sb. In our tests it moved some heavy elements' by next to nothing, and Bi's in Bi₂Se₃ by over half."], "values": {"sites": {"Sb": {"isomer_shift_mm_per_s": 0.26, "quadrupole_coupling_mm_per_s": -0.83, "Vzz_1e21_V_per_m2": 1.9, "asymmetry": 0, "Vzz_axis": "along c"}}}, "structure": {"cell": {"a": 3.932, "c": 19.234}, "sites": [["Pd", "1a", 0, 0, 0], ["Pd", "2e", 0, 0.5, 0.5], ["Pd", "2g", 0, 0, 0.2052], ["Pd", "2g", 0, 0, 0.4023], ["Pd", "4i", 0, 0.5, 0.106], ["Pd", "4i", 0, 0.5, 0.3043], ["Zn", "2h", 0.5, 0.5, 0.2064], ["Zn", "2h", 0.5, 0.5, 0.4016], ["Sb", "1c", 0.5, 0.5, 0]], "relaxed_in": "r²SCAN", "starting_structure": "a calculated one from the Alexandria database"}, "ground_state": {"method": "r²SCAN", "program": "dft", "energy_above_hull_meV_per_atom": 51, "magnetic_order": "none"}, "notes_on_the_results": {"notes": ["By Löwdin's projections, Sb's valence shell holds 1.64 s and 3.11 p electrons, of which the p orbital along the axis of Vzz holds 1.04 electrons, and the two across it 1.03 each on average. These counts move charge from anions to cations, so they compare only between sites with like neighbours, and to about 0.03 electron. In our tests an imbalance of under 0.2 electron followed the gradient poorly. In a few test crystals an s electron was worth about −19 mm/s of shift, and a p electron +1."]}, "run_times": {"this_property": ["r²SCAN single point with electric field gradients, 2 runs (20 atoms): 24 s (324 k-points) and 41 s (676 k-points) on 16 vCPUs (Intel Xeon).", "r²SCAN single point (20 atoms, 864 k-points): 68 s on 16 vCPUs (Intel Xeon).", "Together these used 35 vCPU-minutes."]}}